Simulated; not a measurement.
{"title": "On δ-ZnCl₂(100), one Zn atom takes 2 Me₂amd in exchange for the surface's halide", "sort": "ligand exchange", "process": "A model of a step in thermal atomic layer etching. Materials and reagents are varied systematically, so this pair needn't be a known or workable etch.", "surface": "δ-ZnCl₂(100). The reacting atom is one of the top Zn atoms, chosen for its low coordination. It starts with 4 Cl as neighbours, of which no Cl is terminal.", "notation": "Each energy is that of its equation's right side less the left, so it's negative where energy is released. What isn't in square brackets is a gas. Me₂amd is N,N'-dimethylacetamidinate.", "series": [{"series": "On chlorides, heavier halides and chlorinated surfaces, a metal atom takes 2 Me₂amd in exchange for the surface's halide", "what_changes": "the surface", "here": "δ-ZnCl₂(100)"}, {"series": "On δ-ZnCl₂(100), one Zn atom takes 2 of an anionic ligand in exchange for the surface's halide", "what_changes": "the ligand", "here": "Me₂amd"}, {"series": "On δ-ZnCl₂(100), one Zn atom takes one Me₂amd after another", "what_changes": "their number", "here": 2}, {"series": "On chlorides, heavier halides and chlorinated surfaces, a metal atom takes as many Me₂amd as its valence", "what_changes": "the surface", "here": "δ-ZnCl₂(100)"}], "method": {"slab": "The slab was cut from the crystal, at r²SCAN+rVV10's lattice, as a stoichiometric and nonpolar one whose ending the learned potential PET-MAD chose. Both its sides were relaxed in r²SCAN+rVV10 before its lowest atoms were held. For this record DFT relaxed all but the 25 held atoms of the slab's 72 (Zn₂₄Cl₄₈), in a periodic cell of 14.26 by 14.26 Å at 64° (1.82 nm²) that is 30 Å high.", "dft": "Plane-wave PAW DFT in our DFT code, with a cutoff of 570 eV (around which the plane waves fade out), the Γ point alone, Gaussian smearing of 0.02 eV and a dipole correction. Each gas is one molecule in a box, at the same cutoff. Structures were converged on r²SCAN+rVV10's own forces, to 0.03 eV/Å unless a doubt says otherwise, by our optimiser, in which a learned potential only chooses the next point. Each energy is then a single point with a search for lower electronic states, magnetic ones included. The values in HSE06-D3(BJ), rev-vdW-DF2, RPBE and ωB97M-V are such single points on r²SCAN+rVV10's structures, and not those methods' own minima or saddles. RPBE has no dispersion term, so can put a state that dispersion binds, as it does a large adsorbed molecule, far too high.", "search": "Each changed surface was searched with the potential PET-MAD-S 1.6, learned from r²SCAN without spin, with D3(BJ) added, in 144 to 960 relaxations from random starts, short hot dynamics, ligands placed anew and hops of anions. Only forms in which every ligand is whole and bonded to the reacting atom, and no other metal atom has moved by over 1.6 Å, were counted. Those counts include a deeper search, from new starts and with more moves of anions, for the surface with 2 Me₂amd on its Zn atom and 2 Cl fewer and the surface without its Zn atom and 2 Cl. The vacancy was also searched without the limit on moves. More starts were then made from these states' forms and their relatives' (with other ligands, or more or fewer, on this slab or a like one), and most were first relaxed and ranked with a second learned potential. Such a start led DFT to the given form of [the surface with 2 Me₂amd on its Zn atom and 2 Cl fewer]. This record's counts and times leave out that ranking, and the starts that weren't kept. Molecules' shapes and spins were searched with the learned potential OrbMol-v2. DFT relaxed the lowest one or few of each, and its own lowest is given. A lower form may exist.", "crystal": "The bulk crystal is ZnCl₂ in the space group Pna2_1, relaxed in r²SCAN+rVV10, with a 4×3×4 mesh of k-points."}, "known_errors": ["This sort missed our check against the temperatures at which chlorosilanes and TiCl₄ begin to etch fluoride powders, which tests only an order. Over 17 cases, the energy of an atom's whole removal from one flat face in r²SCAN+rVV10 put 28 of 38 like pairs (74%) in the measured order, where the mark was 75% and chance gives 50%. Those cases rest on seven slabs, and no other ligand or sort of surface was tested.", "A search with twice the effort and another seed led DFT to a form of one of the changed surfaces over 0.1 eV lower in 11 of 46 repeated cases (by up to 1.33 eV). Those repeats were made without any deeper search. On halides, slabs with 1.5 to 2.1 times the atoms changed 12 cases' energies by 0.076 eV on average (2.1% of their mean size), and by at most 0.22. VASP, on the same structures and where it found the same total moments, changed 26 cases' energies by 0.035 eV on average (1.3% of their mean size), and by at most 0.18. A finer k-mesh changed 24 cases' energies by 0.007 eV on average (0.2% of their mean size), and by at most 0.08.", "With two or more ligands on the atom, one search alone can miss a far lower form. ", "Molecules and crystals passed our check of the changes between like cases, against measured or tabulated enthalpies, which include the vibrations that these energies lack. r²SCAN+rVV10's mean errors, with their shares of the enthalpies' mean size, were 0.17 eV (5%) for 19 sublimations of halides, 0.10 eV (9%) for 13 gaseous dimers and adducts, 0.31 eV (33%) for 9 gas reactions that each exchange two to four F for Cl (half of it from InF₃ alone) and 0.33 eV (35%) for 4 reactions that form gaseous acetylacetonates. In the first two groups its values mostly lie above the enthalpies. On r²SCAN+rVV10's structures the four shares were 4, 8, 50 and 52% in HSE06-D3(BJ); 11, 10, 39 and 46% in rev-vdW-DF2; 43, 42, 41 and 53% in RPBE; 4, 5, 35 and 24% in ωB97M-V.", "Energies are electronic ones, extrapolated to no smearing, with no zero-point, thermal or entropy terms and no spin–orbit coupling. They hold for this slab and coverage, and the slab's size wasn't varied for this case.", "These are differences between minima. No barrier was calculated, nor any decomposition of the ligands, and each gas is the one written molecule, though some would condense or form larger ones."], "values": [{"quantity": "energy to take up the last ligand from its acid", "definition": "[the surface with 1 Me₂amd on its Zn atom and 1 Cl fewer] + H(Me₂amd) → [the surface with 2 Me₂amd on its Zn atom and 2 Cl fewer] + HCl", "eV": {"r²SCAN+rVV10": 0.77, "HSE06-D3(BJ)": 0.84, "rev-vdW-DF2": 0.74, "RPBE": 1.67, "ωB97M-V": 0.65}, "agreement": "The 4 methods with dispersion agree on the sign, and span 0.19 eV, or 25% of r²SCAN+rVV10's value. RPBE, without dispersion, has the same sign as r²SCAN+rVV10."}, {"quantity": "energy for the atom to leave with its ligands", "definition": "[the surface with 2 Me₂amd on its Zn atom and 2 Cl fewer] → [the surface without its Zn atom and 2 Cl] + Zn(Me₂amd)₂", "eV": {"r²SCAN+rVV10": 2.77, "HSE06-D3(BJ)": 2.75, "rev-vdW-DF2": 2.47, "RPBE": 0.03, "ωB97M-V": 2.95}, "agreement": "The 4 methods with dispersion agree on the sign, and span 0.48 eV, or 17% of r²SCAN+rVV10's value."}, {"quantity": "energy for the atom to leave as its plain halide", "definition": "[the starting surface] → [the surface without its Zn atom and 2 Cl] + ZnCl₂", "eV": {"r²SCAN+rVV10": 2.59, "HSE06-D3(BJ)": 2.62, "rev-vdW-DF2": 2.22, "RPBE": 1.17, "ωB97M-V": 2.52}, "agreement": "The 4 methods with dispersion agree on the sign, and span 0.40 eV, or 15% of r²SCAN+rVV10's value. RPBE, without dispersion, has the same sign as r²SCAN+rVV10."}, {"quantity": "energy of the whole removal from this site", "definition": "[the starting surface] + 2 H(Me₂amd) → [the surface without its Zn atom and 2 Cl] + Zn(Me₂amd)₂ + 2 HCl", "eV": {"r²SCAN+rVV10": 3.82, "HSE06-D3(BJ)": 3.93, "rev-vdW-DF2": 3.49, "RPBE": 2.72, "ωB97M-V": 3.85}, "agreement": "The 4 methods with dispersion agree on the sign, and span 0.44 eV, or 12% of r²SCAN+rVV10's value. RPBE, without dispersion, has the same sign as r²SCAN+rVV10."}, {"quantity": "energy of the vacancy's healing", "definition": "[the surface without its Zn atom and 2 Cl] → [the surface without its Zn atom and 2 Cl, with its other metal atoms free to change sites]", "eV": {"r²SCAN+rVV10": -0.78, "HSE06-D3(BJ)": -0.8, "rev-vdW-DF2": -0.72, "RPBE": -0.49, "ωB97M-V": -0.75}, "agreement": "The 4 methods with dispersion agree on the sign, and span 0.08 eV, or 10% of r²SCAN+rVV10's value. RPBE, without dispersion, has the same sign as r²SCAN+rVV10."}, {"quantity": "energy of the whole removal from the bulk crystal", "definition": "[one Zn atom's share of the bulk crystal] + 2 H(Me₂amd) → Zn(Me₂amd)₂ + 2 HCl", "eV": {"r²SCAN+rVV10": 2.85, "HSE06-D3(BJ)": 2.93, "rev-vdW-DF2": 2.57, "RPBE": 1.99, "ωB97M-V": 2.89}, "agreement": "The 4 methods with dispersion agree on the sign, and span 0.36 eV, or 13% of r²SCAN+rVV10's value. RPBE, without dispersion, has the same sign as r²SCAN+rVV10."}], "notes": ["In the search for the surface with 2 Me₂amd on its Zn atom and 2 Cl fewer, the learned potential met a form 0.14 eV below the given one, in which the surface rebuilt itself, and which DFT didn't calculate. That form was passed over, so the state may be metastable.", "The energies of leaving and removal are to the vacancy at the atom's own site. Adding the energy of healing gives them once its neighbours have moved."], "states": {"about": "All of these are r²SCAN+rVV10's, unless a key names another method. An atom's number is its place in the cell, and a bonded neighbour is any atom within about 1.3 times the sum of the covalent radii. A slab's gap and edges are those of the whole thin slab at its k-points, surface states and underside included, so they aren't the material's own. Where a molecule has no bound empty level, its LUMO is a state of its box. The dipole is the whole cell's, and is positive where its positive end is on top. Numbers differ from state to state. Positions are those of the reacting atom, its ligands and their bonded neighbours, or of the atoms around a vacancy, with the vacuum along +z.", "each": [{"state": "the starting surface", "formula": "Zn₂₄Cl₄₈", "bonded_neighbours_Å": {"Zn21": "Cl45 2.27, Cl48 2.27, Cl63 2.29, Cl62 2.31"}, "bonds_that_tie_it_to_the_surface_Å": {"Zn21": [2.27, 2.27, 2.29, 2.31]}, "bader_charges_e": {"Zn21": 1.19}, "gap_eV": {"r²SCAN+rVV10": 3.82, "HSE06-D3(BJ)": 4.74}, "band_edges_from_the_vacuum_eV": {"r²SCAN+rVV10": {"highest_filled": -7.2, "lowest_empty": -3.38}, "HSE06-D3(BJ)": {"highest_filled": -7.83, "lowest_empty": -3.09}}, "dipole_e_Å": 0.49, "positions_Å": "Zn21 11.65 11.70 14.50; Cl45 13.78 12.43 14.23; Cl48 10.77 11.55 12.42; Cl62 10.35 13.33 15.52; Cl63 11.75 9.76 15.71"}, {"state": "the surface with 1 Me₂amd on its Zn atom and 1 Cl fewer", "formula": "Zn₂₄C₄H₉N₂Cl₄₇", "other_starts_relaxed_by_dft_lie_higher_by_eV": [0.13, 0.15, 0.2], "bonded_neighbours_Å": {"Zn21": "N72 1.93, Cl48 2.26, Cl45 2.32, Cl62 2.43"}, "bonds_that_tie_it_to_the_surface_Å": {"Zn21": [2.26, 2.32, 2.43]}, "ligands'_bonds_to_metal_atoms_Å": ["Me₂amd: N72–Zn21 1.93, N76–Zn11 1.93"], "rise_from_its_starting_place_Å": 0.08, "bader_charges_e": {"Zn21": 1.2, "N72": -1.29, "N76": -1.29, "sum over the ligands": -0.46}, "gap_eV": {"r²SCAN+rVV10": 3.1, "HSE06-D3(BJ)": 3.97}, "dipole_e_Å": 1.17}, {"state": "the surface with 2 Me₂amd on its Zn atom and 2 Cl fewer", "formula": "Zn₂₄C₈H₁₈N₄Cl₄₆", "other_starts_relaxed_by_dft_lie_higher_by_eV": [0.06, 0.08, 0.09, 0.21], "bonded_neighbours_Å": {"Zn21": "N75 1.98, N90 2.03, Cl48 2.31, Cl45 2.34"}, "bonds_that_tie_it_to_the_surface_Å": {"Zn21": [2.31, 2.34]}, "ligands'_bonds_to_metal_atoms_Å": ["Me₂amd: N71–Zn19 1.97, N75–Zn21 1.98", "Me₂amd: N86–Zn11 2.04, N90–Zn11 2.24, N90–Zn21 2.03"], "rise_from_its_starting_place_Å": 0.36, "bader_charges_e": {"Zn21": 1.2, "N71": -1.24, "N75": -1.29, "N86": -1.31, "N90": -1.19, "sum over the ligands": -0.98}, "gap_eV": {"r²SCAN+rVV10": 3.23, "HSE06-D3(BJ)": 4.13}, "band_edges_from_the_vacuum_eV": {"r²SCAN+rVV10": {"highest_filled": -5.39, "lowest_empty": -2.15}, "HSE06-D3(BJ)": {"highest_filled": -5.97, "lowest_empty": -1.85}}, "dipole_e_Å": 1.78, "positions_Å": "Zn11 12.26 8.14 14.66; Zn19 8.97 14.58 14.18; Zn21 11.90 11.84 14.86; Cl45 13.98 12.47 13.99; Cl48 10.81 11.81 12.83; N71 9.27 13.37 15.70; C72 7.97 13.11 16.33; C73 10.30 13.59 16.55; C74 10.06 14.21 17.90; N75 11.52 13.26 16.19; C76 12.63 13.68 17.04; H77 8.08 12.44 17.19; H78 7.44 14.01 16.66; H79 7.33 12.60 15.61; H80 10.71 15.07 18.02; H81 9.03 14.54 18.01; H82 10.30 13.51 18.70; H83 13.57 13.41 16.55; H84 12.60 13.19 18.02; H85 12.65 14.76 17.19; N86 10.94 8.42 16.18; C87 9.85 7.73 16.85; C88 11.37 9.57 16.57; C89 10.83 10.30 17.75; N90 12.38 10.08 15.76; C91 13.63 10.30 16.52; H92 9.58 6.86 16.25; H93 10.17 7.37 17.83; H94 8.97 8.36 16.96; H95 9.84 10.70 17.49; H96 11.47 11.13 18.03; H97 10.69 9.63 18.60; H98 13.55 11.10 17.27; H99 13.93 9.38 17.04; H100 14.43 10.56 15.83"}, {"state": "H(Me₂amd)", "formula": "C₄H₁₀N₂", "other_starts_relaxed_by_dft_lie_higher_by_eV": [0.05], "bonded_neighbours_Å": {"H1": "N2 1.00"}, "bader_charges_e": {"H1": 0.39, "N6": -1.24}}, {"state": "HCl", "formula": "HCl", "bonded_neighbours_Å": {"H1": "Cl2 1.28"}, "bader_charges_e": {"H1": 0.29, "Cl2": -0.29}}, {"state": "the surface without its Zn atom and 2 Cl", "formula": "Zn₂₃Cl₄₆", "other_starts_relaxed_by_dft_lie_higher_by_eV": [0.04, 0.05, 0.1, 0.15, 0.31], "bonded_neighbours_Å": {"Cl47": "Zn15 2.44, Zn20 2.44, Zn19 2.46", "Cl44": "Zn15 2.26, Zn16 2.30", "Zn15": "Cl40 2.25, Cl41 2.26, Cl44 2.26, Cl47 2.44", "Zn19": "Cl57 2.24, Cl51 2.25, Cl55 2.25, Cl47 2.46", "Zn16": "Cl39 2.25, Cl60 2.26, Cl44 2.30, Cl59 2.32", "Zn11": "Cl38 2.26, Cl45 2.29, Cl58 2.29, Cl35 2.30", "Cl60": "Zn16 2.26, Zn9 2.28", "Zn9": "Cl33 2.26, Cl60 2.28, Cl42 2.30, Cl56 2.31"}, "gap_eV": {"r²SCAN+rVV10": 3.77, "HSE06-D3(BJ)": 4.7}, "dipole_e_Å": 0.41, "positions_Å": "Zn9 18.07 11.44 13.93; Zn11 4.97 19.63 13.51; Zn15 12.40 14.30 13.36; Zn16 15.79 14.43 14.36; Zn19 8.75 14.84 13.84; Cl44 13.97 13.02 14.37; Cl47 10.38 13.01 13.81; Cl60 17.35 13.09 15.32"}, {"state": "Zn(Me₂amd)₂", "formula": "ZnC₈H₁₈N₄", "bonded_neighbours_Å": {"Zn1": "N6 2.02, N17 2.02, N21 2.02, N2 2.02, C19 2.42, C4 2.42"}, "bader_charges_e": {"Zn1": 1.22, "N2": -1.3, "N6": -1.3, "N17": -1.3, "N21": -1.3}, "homo_lumo_gap_eV": {"r²SCAN+rVV10": 4.28, "HSE06-D3(BJ)": 4.53}, "positions_Å": "Zn1 9.93 9.33 10.34; N2 8.19 8.30 10.17; C3 7.26 7.41 10.80; C4 8.04 8.75 8.93; C5 6.89 8.41 8.04; N6 9.03 9.55 8.54; C7 9.05 10.16 7.24; H8 6.26 7.85 10.92; H9 7.14 6.46 10.26; H10 7.62 7.17 11.80; H11 7.24 7.86 7.17; H12 6.42 9.33 7.66; H13 6.13 7.82 8.54; H14 9.98 10.72 7.13; H15 9.03 9.42 6.43; H16 8.22 10.86 7.07; N17 11.80 8.85 10.93; C18 12.92 7.96 10.80; C19 11.81 9.89 11.75; C20 12.99 10.21 12.62; N21 10.68 10.59 11.72; C22 10.46 11.75 12.54; H23 12.67 7.18 10.09; H24 13.19 7.47 11.75; H25 13.82 8.47 10.43; H26 12.85 11.13 13.18; H27 13.89 10.32 12.00; H28 13.18 9.39 13.31; H29 10.51 11.54 13.61; H30 11.16 12.57 12.33; H31 9.46 12.13 12.33"}, {"state": "ZnCl₂", "formula": "ZnCl₂", "bonded_neighbours_Å": {"Zn1": "Cl3 2.05, Cl2 2.05"}, "bader_charges_e": {"Zn1": 1.09, "Cl3": -0.55}}, {"state": "the surface without its Zn atom and 2 Cl, with its other metal atoms free to change sites", "formula": "Zn₂₃Cl₄₆", "other_starts_relaxed_by_dft_lie_higher_by_eV": [0.44, 0.49], "bonded_neighbours_Å": {"Zn15": "Cl60 2.26, Cl59 2.27, Cl39 2.27, Cl40 2.28", "Cl60": "Zn20 2.25, Zn15 2.26", "Cl59": "Zn15 2.27, Zn19 2.27", "Zn20": "Cl60 2.25, Cl47 2.27, Cl49 2.27, Cl46 2.28", "Zn11": "Cl43 2.25, Cl45 2.27, Cl52 2.28, Cl56 2.31", "Cl45": "Zn10 2.27, Zn11 2.27", "Zn14": "Cl48 2.27, Cl38 2.28, Cl61 2.30, Cl58 2.31", "Zn10": "Cl51 2.25, Cl32 2.26, Cl45 2.27, Cl33 2.27"}, "gap_eV": {"r²SCAN+rVV10": 3.81, "HSE06-D3(BJ)": 4.74}, "dipole_e_Å": 0.57}]}, "run_times": ["r²SCAN+rVV10 relaxation in our DFT code, with the learned potential PET-MAD choosing the steps, 20 runs (69 to 100 atoms): 26 to 272 s each on 16 vCPUs (AMD EPYC, AMD EPYC 9755, Intel Xeon).", "r²SCAN+rVV10 single point in our DFT code, with a search for lower electronic states, 20 runs (69 to 100 atoms): 45 to 295 s each on 16 vCPUs (AMD EPYC, AMD EPYC 9755, Intel Xeon, Intel Xeon 6975P-C).", "search for low forms with the learned potential PET-MAD and D3(BJ), 7 runs (69 to 100 atoms): 758 to 3,080 s each on 16 vCPUs (AMD EPYC, Intel Xeon).", "search for low forms with the learned potential PET-MAD and D3(BJ) (72 atoms): 1,075 s on 32 vCPUs (AMD EPYC).", "rev-vdW-DF2 single point in our DFT code, with a search for lower electronic states, 5 runs (69 to 100 atoms): 39 to 134 s each on 16 vCPUs (AMD EPYC, AMD EPYC 9755, Intel Xeon, Intel Xeon Platinum 8488C).", "RPBE single point in our DFT code, with a search for lower electronic states, 5 runs (69 to 100 atoms): 20 to 84 s each on 16 vCPUs (AMD EPYC, AMD EPYC 9755, Intel Xeon).", "HSE06-D3(BJ) single point in our DFT code, with a search for lower electronic states, 3 runs (72 to 100 atoms): 16 to 18 s each on one H100.", "ωB97M-V single point in our DFT code, with a search for lower electronic states, 2 runs (69 to 72 atoms): 34 to 36 s each on one H200.", "ωB97M-V single point in our DFT code, with a search for lower electronic states, 2 runs (86 to 100 atoms): 41 to 44 s each on one H100.", "search for a molecule's low forms with the learned potential OrbMol-v2, 4 runs (2 to 31 atoms): 9 to 80 s each on 8 vCPUs (AMD EPYC, Intel Xeon).", "r²SCAN+rVV10 relaxation of a molecule in our DFT code, with the learned potential OrbMol-v2 choosing the steps, 5 runs (2 to 31 atoms): 13 to 89 s each on 16 vCPUs (AMD EPYC).", "r²SCAN+rVV10 single point of a molecule in our DFT code, with a search for lower electronic states, 4 runs (2 to 16 atoms): 37 to 47 s each on 8 vCPUs (AMD EPYC).", "rev-vdW-DF2 single point of a molecule in our DFT code, with a search for lower electronic states, 3 runs (2 to 16 atoms): 21 to 47 s each on 8 vCPUs (AMD EPYC).", "RPBE single point of a molecule in our DFT code, with a search for lower electronic states, 3 runs (2 to 16 atoms): 9 to 29 s each on 8 vCPUs (AMD EPYC).", "HSE06-D3(BJ) single point of a molecule in our DFT code, with a search for lower electronic states (16 atoms): 27 s on 16 vCPUs (AMD EPYC).", "ωB97M-V single point of a molecule in our DFT code, with a search for lower electronic states (16 atoms): 129 s on 16 vCPUs (AMD EPYC).", "HSE06-D3(BJ) single point of a molecule in our DFT code, with a search for lower electronic states, 2 runs (2 to 3 atoms): 17 to 24 s each on 8 vCPUs (AMD EPYC).", "ωB97M-V single point of a molecule in our DFT code, with a search for lower electronic states, 2 runs (2 to 3 atoms): 60 to 72 s each on 8 vCPUs (AMD EPYC).", "HSE06-D3(BJ) single point in our DFT code, with a search for lower electronic states (69 atoms): 200 s on 16 vCPUs (AMD EPYC).", "ωB97M-V single point in our DFT code, with a search for lower electronic states (69 atoms): 724 s on 16 vCPUs (AMD EPYC).", "r²SCAN+rVV10 single point of a molecule in our DFT code, with a search for lower electronic states (31 atoms): 50 s on 16 vCPUs (AMD EPYC).", "rev-vdW-DF2 single point of a molecule in our DFT code, with a search for lower electronic states (31 atoms): 47 s on 16 vCPUs (AMD EPYC).", "RPBE single point of a molecule in our DFT code, with a search for lower electronic states (31 atoms): 29 s on 16 vCPUs (Intel Xeon).", "HSE06-D3(BJ) single point of a molecule in our DFT code, with a search for lower electronic states (31 atoms): 15 s on one H200.", "ωB97M-V single point of a molecule in our DFT code, with a search for lower electronic states (31 atoms): 34 s on one H200.", "HSE06-D3(BJ) single point in our DFT code, with a search for lower electronic states (69 atoms): 14 s on one H200.", "r²SCAN+rVV10 single point of the bulk crystal in our DFT code, with a search for lower electronic states (12 atoms): 8 s on 16 vCPUs (AMD EPYC).", "rev-vdW-DF2 single point of the bulk crystal in our DFT code, with a search for lower electronic states (12 atoms): 7 s on 16 vCPUs (AMD EPYC).", "RPBE single point of the bulk crystal in our DFT code, with a search for lower electronic states (12 atoms): 6 s on 16 vCPUs (AMD EPYC).", "HSE06-D3(BJ) single point of the bulk crystal in our DFT code, with a search for lower electronic states (12 atoms): 15 s on one H200.", "ωB97M-V single point of the bulk crystal in our DFT code, with a search for lower electronic states (12 atoms): 20 s on one H200."]}